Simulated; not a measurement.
{"formula": "C14H12InN5O8", "space_group": "Aea2", "property": "vacancy", "of": {"defect": "C vacancy", "charge": 0}, "method": {"name": "r²SCAN+rVV10 supercell, relaxed in a fixed cell", "program": "dft", "known_error": "In 25 pure metals the vacancy's energy was 0.3 eV from the measured one on average and up to 1.1 eV off, and five vacancies other than O's in compounds with a gap were 0.2 to 1.1 eV too low; no alloy or metallic compound was checked, and of magnetic compounds only two oxides, whose O vacancies were 0.3 and 0.9 eV too high."}, "notes": ["Only the neutral defect was calculated, though in a crystal with a gap a charged one may cost less.", "An element's sites are numbered in the order in which the structure lists them.", "The remaining notes are on the crystal's structure and ground state.", "The gap in r²SCAN+rVV10 is typically 20 to 30% too narrow, by our tests."], "caution": "The crystal's structure or ground state is in some doubt; see the notes after the results.", "structure": {"cell": {"a": 10.732, "b": 12.05, "c": 12.915}, "sites": [["In", "4a", 0, 0, -0.0035], ["C", "8b", 0.0238, 0.1717, 0.1739], ["C", "8b", 0.0513, 0.2217, 0.2681], ["C", "8b", 0.0792, 0.2881, 0.603], ["C", "8b", 0.097, 0.4433, 0.0382], ["C", "8b", 0.15, 0.1788, 0.3237], ["C", "8b", 0.1781, 0.0352, 0.8361], ["C", "8b", 0.2121, 0.0873, 0.2821], ["O", "8b", 0.1057, 0.3489, 0.525], ["O", "8b", 0.1294, 0.1987, 0.6243], ["O", "8b", 0.1275, 0.4515, 0.3015], ["O", "8b", 0.145, 0.0864, 0.9191], ["N", "4a", 0, 0, 0.6007], ["N", "8b", 0.0875, 0.0837, 0.1406], ["N", "8b", 0.1795, 0.0395, 0.1931], ["H", "8b", -0.0019, 0.2918, 0.2956], ["H", "8b", 0.0432, 0.0579, 0.6466], ["H", "8b", 0.0516, 0.3871, 0.984], ["H", "8b", 0.1506, 0.0064, 0.4977], ["H", "8b", 0.1586, 0.3984, 0.0902], ["H", "8b", 0.1784, 0.2142, 0.3972]], "relaxed_in": "r²SCAN+rVV10", "starting_structure": "a measured one from the Crystallography Open Database"}, "values": {"formation_energy_with_its_atom_put_in_its_element_eV": null, "element_as": null, "change_of_net_moment_muB": null}, "ground_state": {"method": "r²SCAN+rVV10", "program": "dft", "energy_above_hull_meV_per_atom": 241, "magnetic_order": "none"}, "notes_on_the_results": {"notes": ["Its energy isn't settled. Of the 32 atoms over 5.0 Å away, it moves 1 by more than the 0.5 Å that is allowed. The largest such move is H's 0.80 Å, so the supercell may be too small for it, or the crystal unstable. In a supercell of 80 atoms that repeats every 8.8 Å, the calculation gave −0.51 eV for the vacancy on C7, against graphite (space group P6_3/mmc). A lone vacancy's energy in this crystal may be very different, so nothing here counts as a value. A learned potential (PET-OMat) gave DFT its first guess.", "The remaining notes are on the crystal's structure and ground state.", "The crystal's relaxation moved far from the starting structure.", "Its cell's a ends 17% shorter than in the measured structure from which it began. The calculation leaves out thermal and zero-point expansion."]}, "run_times": {"this_property": ["The learned potential PET-OMat, relaxations of a supercell with a vacancy (79 atoms, 7 defect positions): 7.9 min on 16 vCPUs (AMD EPYC).", "r²SCAN+rVV10 relaxation in a fixed cell, 5 runs (8 k-points): from 38 s (80 atoms, 14 steps) to 1.8 min (79 atoms, 42 steps) on 16 vCPUs (AMD EPYC), summing to 5.8 min.", "r²SCAN+rVV10 single point, 14 runs: from 12 s (79 atoms, 8 k-points) to 26 s (79 atoms, 3×3×3 k-mesh) on 16 vCPUs (AMD EPYC), summing to 4.4 min.", "Together these used 4.8 vCPU-hours.", "Its runs, timed or not, include those on the perfect crystal, but not any shared ones behind its element's energy."]}}